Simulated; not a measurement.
{"formula": "La3Mg2Al7", "space_group": "R-3m", "property": "optical response and colour of a metal", "method": {"name": "r²SCAN", "program": "dft", "known_error": "In our tests on 21 metals, its reflectance near 633 nm missed the measured one by 4 percentage points in the median, but by 19 to 28 in copper, TiN and AuAl₂, and in an earlier test by 38 in VN."}, "notes": ["The spectrum is that of independent particles, without local fields or spin–orbit coupling. The free electrons' damping isn't calculated, but taken as 0.1 eV. The transitions between bands are smeared by 0.1 eV, and their lifetimes, which would smooth peaks and dips, are left out.", "A reflectance is a flat surface's at normal incidence, and the colour is that of its mirror reflection in daylight. They and ε are means over polarisations. The film is free-standing and has that mean ε, and the sunlight is AM1.5G. The sphere is far smaller than the wavelength, and a value for a range is a mean over photon energy.", "r²SCAN misplaces the f levels of La, so the transitions from or to them are unreliable.", "The lowest plasmon is taken as the first energy at which ε₁ rises through zero with an ε₂ under 2, or under 5 if that zero is sharp. The strongest peak of energy loss can lie far higher. Over 8 eV ε₁ often grazes zero, so the plasmon can be many eV wide, and another zero could have counted. Its energy hasn't been tested against measurement."], "structure": {"cell": {"a": 5.774, "c": 27.456}, "sites": [["La", "3a", 0, 0, 0], ["La", "6c", 0, 0, 0.141], ["Mg", "6c", 0, 0, 0.3347], ["Al", "3b", 0, 0, 0.5], ["Al", "18h", 0.1644, 0.8356, 0.2485]], "relaxed_in": "r²SCAN", "starting_structure": "a calculated one from the Alexandria database"}, "values": {"unscreened_plasma_energy_of_free_electrons_eV": 2.96, "least_unscreened_plasma_energy_over_polarisations_eV": 2.84, "polarisation_of_plasmon_and_onset": "none, as they are those of the mean ε", "lowest_plasmon_eV": 12.91, "interband_onset_eV": null, "reflectance_percent": {"450 nm": 62, "550 nm": 65, "633 nm": 62, "650 nm": 62}, "permittivity_at_633_nm": {"ε1": -2.8, "ε2": 31}, "interband_ε2": {"0.5 eV": 76, "0.75 eV": 64, "1 eV": 56, "1.25 eV": 44, "1.5 eV": 30, "2 eV": 31, "3 eV": 17, "5 eV": 6.7}, "plasmonic_quality_−ε1/ε2_at_633_nm": 0.09, "colour_CIELAB": {"L*": 84, "a*": -2, "b*": 2, "C*": 3}, "sunlight_absorbed_by_an_opaque_piece_percent": 35, "daylight_through_a_10_nm_film_percent": 15, "width_of_hyperbolic_range_eV": 0.0, "absorption_of_a_small_sphere_in_water_um2_per_um3": {"400 to 700 nm": 12, "700 to 1350 nm": 3.8}, "mean_interband_ε2_from_800_to_2500_nm": 54}, "ground_state": {"method": "r²SCAN", "program": "dft", "energy_above_hull_meV_per_atom": 13, "magnetic_order": "none"}, "notes_on_the_results": {"notes": ["The free electrons' plasma energy is 2.96 eV (3.0 across c and 2.8 along c). The mean ε₁ first rises through zero at 0.36 eV, but with an ε₂ of 100 that is too damped to count as a plasmon. The lowest zero that is sharp, or has little loss, is the plasmon at 12.91 eV.", "The mean ε₂ of the transitions between bands is already over 1 at 0.3 eV, the lowest energy that is looked at, so no onset is given. A clear window, in which it stays under 1 just above the plasmon, is looked for only where the plasmon lies under 5 eV.", "At 633 nm, depending on the polarisation, it reflects 61% across c and 64% along c, a contrast of 3 points.", "The absorption of a small sphere of it in water has no strong, clear peak between 0.5 and 5 eV, but rises to 68 μm² per μm³ by 5 eV. The sphere's plasmon needs ε₁ near −3.5 and a small ε₂.", "From 1.49 eV to 1.76 eV, ε₁ is negative for one polarisation and positive for another, and that is the widest of several such stretches. But to count as hyperbolic it has to be larger in size than ε₂ in both, and no such range is 0.05 eV wide. Within that stretch it comes nearest at 1.60 eV, where ε is 3.7 + 32i across c and −3.6 + 31i along c."]}, "run_times": {"this_property": ["r²SCAN single point with independent-particle optics (12 atoms, 256 k-points, 150 bands, k·p interpolation between the k-points): 80 s on 4 vCPUs (AMD EPYC)."]}}